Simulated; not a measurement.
{"formula": "La3Ag4Ga4", "space_group": "Immm", "property": "electric field gradients and quadrupole couplings", "method": {"name": "r²SCAN", "program": "dft", "known_error": "In our tests on 74 crystals, 83 quadrupole couplings of various elements lay typically 10% from the measured ones, and within 25% four times in five, though small ones can be far off."}, "notes": ["The gradients are for atoms at rest. Vzz is the tensor's principal value of largest size. A coupling is the size of eQVzz/h, for the isotope's tabulated quadrupole moment Q (Stone, IAEA, INDC(NDS)-0833, 2021). A site's number counts its element's sites in the structure's order."], "caution": "Some of these results are doubtful; see the notes after them.", "structure": {"cell": {"a": 4.052, "b": 4.587, "c": 27.16}, "sites": [["La", "2a", 0, 0, 0], ["La", "4j", 0.5, 0, 0.3525], ["Ag", "4i", 0, 0, 0.2537], ["Ag", "4j", 0.5, 0, 0.0953], ["Ga", "4i", 0, 0, 0.4522], ["Ga", "4j", 0.5, 0, 0.1919]], "relaxed_in": "r²SCAN", "starting_structure": "a calculated one from the Alexandria database"}, "values": {"sites": {"La1": {"Vzz_1e21_V_per_m2": 5.05, "asymmetry": 0.06, "isotope": "139La", "quadrupole_coupling_size_MHz": 25.2, "highest_NQR_line_MHz": 5.39}, "La2": {"Vzz_1e21_V_per_m2": -3.73, "asymmetry": 0.46, "isotope": "139La", "quadrupole_coupling_size_MHz": 18.6, "highest_NQR_line_MHz": 3.9}, "Ag1": {"Vzz_1e21_V_per_m2": 5.17, "asymmetry": 0.5}, "Ag2": {"Vzz_1e21_V_per_m2": 17.3, "asymmetry": 0.22}, "Ga1": {"Vzz_1e21_V_per_m2": 6.87, "asymmetry": 0.43, "Vzz_axis": "along a", "isotope": "69Ga", "quadrupole_coupling_size_MHz": 28.4, "highest_NQR_line_MHz": 14.6}, "Ga2": {"Vzz_1e21_V_per_m2": 2.8, "asymmetry": 0.6, "Vzz_axis": "along a", "isotope": "69Ga", "quadrupole_coupling_size_MHz": 11.6, "highest_NQR_line_MHz": 6.12}}}, "ground_state": {"method": "r²SCAN", "program": "dft", "energy_above_hull_meV_per_atom": 74, "magnetic_order": "none"}, "notes_on_the_results": {"notes": ["By Löwdin's projections, Ga1's p orbital along the axis of Vzz holds 0.76 electrons, and the two across it 0.88 each on average; Ga2's p orbital along the axis of Vzz holds 0.81 electrons, and the two across it 0.90 each on average. These counts move charge from anions to cations, so they compare only between sites with like neighbours, and to about 0.03 electron. In our tests an imbalance of under 0.2 electron followed the gradient poorly.", "At La1, La2, Ag1 and Ag2, a coarser mesh of k-points may change the gradient by up to a quarter, or by 0.04 × 10²¹ V/m² where it is small."]}, "run_times": {"this_property": ["r²SCAN single point with electric field gradients, 2 runs (11 atoms): 21 s (392 k-points) and 29 s (880 k-points) on 16 vCPUs.", "r²SCAN single point (11 atoms, 432 k-points): 22 s on 16 vCPUs (AMD EPYC).", "Together these used 19 vCPU-minutes."]}}